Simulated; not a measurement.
{"formula": "Fe5Rh2Pt5", "space_group": "C2/m", "property": "relaxed structure and formation energy", "method": {"name": "r²SCAN", "program": "dft", "known_error": "On magnetic metals in our tests, it missed measured formation enthalpies by 0.08 eV per atom and volumes by 2% on average. Its competing phases and elements may have used any of our builds. Put on one zero, their energies agreed within 0.13 meV per atom in nine of ten, but about one magnetic run in fifty ended in another state."}, "notes": ["A learned potential took the relaxation's first steps, and DFT finished it. No distortion of lower symmetry was looked for, except any that an order of spins or orbitals brings, so the crystal may be unstable against one.", "The values with spin–orbit coupling rest on a further run, with no atom moved and the spins started along c. All the others leave it out.", "The hull is built from a list of measured and predicted phases of these elements, in the same method. Most of those were relaxed by a learned potential and then loosely by DFT, which in a few left the potential's cell as it was.", "In our tests the cohesive energies of 22 transition metals missed by 0.4 eV per atom on average, and a compound carries its elements' errors in proportion.", "The states at the Fermi level are averaged over about 0.1 eV.", "A label such as Fe1 counts that element's sites, in the structure's order.", "The formation energy is relative to ferromagnetic bcc Fe, fcc Rh and fcc Pt.", "Our list of phases has no other structure of this formula, so none was compared.", "r²SCAN puts the magnetic metals Cr, Fe and Co too low in energy beside many of their compounds, so one that has been made can seem unstable, most of all where that element is among its competing phases. In our tests, the formation energies of CoSb, Co₂P, Zr₂Co, HfCo₂, FeGe, FeSi and Cr₃Si lay about 0.1 to 0.2 eV per atom above measured ones, but those of Pt's alloys with Cr or Fe (CrPt₃, FePt, FePt₃ and Fe₃Pt) lay about as far below.", "r²SCAN can give a metal moments that are too large, or that the real one lacks, and can choose the wrong order."], "values": {"formation_energy_eV_per_atom": -0.209, "energy_above_hull_meV_per_atom": 91, "cohesive_energy_eV_per_atom": 5.43, "band_gap_eV": 0.0, "states_at_fermi_level_per_eV_per_atom": 0.69, "unenhanced_sommerfeld_coefficient_mJ_per_K2_per_mol_of_atoms": 1.63, "density_g_per_cm3": 14.4, "volume_Å3_per_atom": 14.03, "magnetic_order": "ferromagnetic", "kind_of_order_is_decided_in_this_method": true, "net_moment_μB_per_formula_unit": 18.8, "formation_energy_with_spin_orbit_eV_per_atom": -0.2, "band_gap_with_spin_orbit_eV": 0.0, "states_at_fermi_level_with_spin_orbit_per_eV_per_atom": 0.7, "dimensions_of_bonding": 3, "is_polar": false, "nearest_neighbours_Å": {"Fe–Rh": 2.58, "Fe–Pt": 2.6}, "neighbours": {"Fe1": "8 Pt (4 at 2.60 and 4 at 2.78 Å), 2 Fe at 2.74 Å and 2 Rh at 2.87 Å [cuboctahedron]", "Fe2": "5 Pt (2 at 2.62, 1 at 2.67 and 2 at 2.68 Å), 6 Fe (2 at 2.64, 2 at 2.74 and 2 at 2.84 Å) and 1 Rh at 2.66 Å [cuboctahedron]", "Fe3": "2 Rh at 2.58 Å, 6 Pt at 2.62 to 2.82 Å and 4 Fe (2 at 2.74 and 2 at 2.84 Å) [anticuboctahedron]", "Rh": "4 Fe (2 at 2.58, 1 at 2.66 and 1 at 2.87 Å), 6 Pt (2 at 2.69, 2 at 2.71 and 2 at 2.79 Å) and 2 Rh at 2.74 Å [anticuboctahedron]", "Pt1": "6 Fe (4 at 2.68 and 2 at 2.71 Å), 4 Rh at 2.69 Å and 2 Pt at 2.74 Å [cuboctahedron]", "Pt2": "5 Fe (2 at 2.60, 2 at 2.69 and 1 at 2.82 Å), 2 Rh at 2.71 Å and 5 Pt (2 at 2.74, 1 at 2.76 and 2 at 2.79 Å) [cuboctahedron]", "Pt3": "7 Fe (4 at 2.62, 1 at 2.67 and 2 at 2.78 Å), 3 Pt (2 at 2.74 and 1 at 2.76 Å) and 2 Rh at 2.79 Å [anticuboctahedron]"}, "lowest_mixture_of_other_formulas": [{"formula": "FePt", "space_group": "P4/mmm", "share_of_atoms": 0.5, "formation_energy_eV_per_atom": -0.341, "structure_is_from": "the Materials Project"}, {"formula": "FeRhPt2", "space_group": "P4/mmm", "share_of_atoms": 0.333, "formation_energy_eV_per_atom": -0.27, "structure_is_from": "OQMD"}, {"formula": "FeRh", "space_group": "Pm-3m", "share_of_atoms": 0.167, "formation_energy_eV_per_atom": -0.235, "structure_is_from": "the Materials Project"}], "energy_above_that_mixture_meV_per_atom": 91}, "structure": {"cell": {"a": 13.701, "b": 2.739, "c": 10.21, "beta": 118.47}, "sites": [["Fe", "2a", 0, 0, 0], ["Fe", "4i", 0.1644, 0, 0.4897], ["Fe", "4i", 0.3014, 0, 0.2477], ["Rh", "4i", 0.0372, 0, 0.7465], ["Pt", "2d", 0, 0.5, 0.5], ["Pt", "4i", 0.338, 0, 0.9981], ["Pt", "4i", 0.3578, 0, 0.7418]], "relaxed_in": "r²SCAN", "before_relaxation": {"source": "a calculated one from the Alexandria database", "space_group": "C2/m", "cell": {"a": 13.899, "b": 2.736, "c": 10.171, "beta": 118.35}, "sites": [["Fe", "2a", 0, 0, 0], ["Fe", "4i", 0.1649, 0, 0.4925], ["Fe", "4i", 0.3041, 0, 0.2511], ["Rh", "4i", 0.0339, 0, 0.7475], ["Pt", "2d", 0, 0.5, 0.5], ["Pt", "4i", 0.3364, 0, 0.9964], ["Pt", "4i", 0.3568, 0, 0.7412]]}}, "run_times": {"relaxation_and_ground_state": ["The learned potential PET-OMat, first guess at the structure, which DFT may not use (12 atoms): 11 s on 4 vCPUs (AMD EPYC).", "r²SCAN single point (12 atoms, 60 k-points, spin-polarised): 29 s on 4 vCPUs (Intel Xeon).", "r²SCAN single point, 37 runs: from 9 s (12 atoms, 300 k-points, light settings) to 2.2 min (48 atoms, 75 k-points, spin-polarised, light settings) on 16 vCPUs, summing to 25 min.", "r²SCAN relaxation, 4 runs (spin-polarised): from 16 s (12 atoms, 240 k-points, 7 steps) to 3.1 min (24 atoms, 150 k-points, 8 steps) on 16 vCPUs, summing to 6.0 min.", "r²SCAN single point with band energies, 2 runs (12 atoms, 500 k-points, bands at 210 k-points, spin-polarised): 21 to 82 s each on 16 vCPUs.", "r²SCAN single point with density of states (12 atoms, 135 k-points, 1,080-point k-mesh for the density of states, spin-polarised): 38 s on 16 vCPUs (Intel Xeon).", "r²SCAN+SOC single point with density of states (12 atoms, 135 k-points, 1,080-point k-mesh for the density of states): 3.4 min on 16 vCPUs (Intel Xeon).", "Together these used 9.8 vCPU-hours."]}}